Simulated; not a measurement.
{"formula": "Ba8Sb4H2O", "space_group": "I4/mmm", "property": "band gap under pressure", "method": {"name": "r²SCAN+rVV10, from cells of slightly less and more volume with the shape and atoms relaxed, at 0 K", "program": "dft", "known_error": "In our tests of r²SCAN on nine mostly stiff crystals without moments, the gap's dE/d ln V was on average 1.0 eV from the measured one and its dE/dP 7 meV per GPa, though a soft crystal's error per GPa can be many times that."}, "notes": ["The slopes leave out spin–orbit coupling, which can change them.", "The remaining notes are on the crystal's structure and ground state.", "Without spin–orbit coupling, a narrow gap in r²SCAN+rVV10 of a compound of Sb, Te, Hg or Tl can be too wide as well as too narrow.", "With spin–orbit coupling a gap in r²SCAN+rVV10 is usually too narrow, so it needn't be nearer the real one than the gap without."], "structure": {"cell": {"a": 5.182, "c": 37.761}, "sites": [["Ba", "4c", 0, 0.5, 0], ["Ba", "4d", 0, 0.5, 0.25], ["Ba", "4e", 0, 0, 0.0846], ["Ba", "4e", 0, 0, 0.3407], ["Sb", "4e", 0, 0, 0.1798], ["Sb", "4e", 0, 0, 0.433], ["O", "2a", 0, 0, 0], ["H", "4e", 0, 0, 0.2711]], "relaxed_in": "r²SCAN+rVV10", "starting_structure": "a calculated one from the Materials Project"}, "values": {"gap_slope_with_pressure_meV_per_GPa": -46.3, "gap_slope_with_log_volume_eV": 1.7, "least_direct_gap_slope_with_log_volume_eV": 1.7, "hydrostatic_bulk_modulus_GPa": 36.6}, "ground_state": {"method": "r²SCAN+rVV10", "program": "dft", "energy_above_hull_meV_per_atom": 6, "band_gap_eV": 0.9, "band_gap_with_spin_orbit_eV": 0.72, "magnetic_order": "none"}, "notes_on_the_results": {"notes": ["With 2% less and more volume (steps of 0.02 in ln V), and the shape and atoms relaxed, the pressure changes by +0.76 and −0.70 GPa, which is a bulk modulus of 36.6 GPa. Each 1% of volume changes a by 0.33% and c by 0.33%.", "The r²SCAN+rVV10 gap changes by −35 meV when squeezed and by +32 meV when stretched, so dE/d ln V is 1.70 eV and dE/dP is −46.3 meV per GPa.", "The gap stays direct, so the least direct gap has nearly the same slope."]}, "run_times": {"this_property": ["r²SCAN+rVV10 relaxation in a fixed cell, 5 runs (15 atoms, 81 k-points): from 10 s (2 steps) to 27 s (4 steps) on 16 vCPUs (AMD EPYC), summing to 94 s.", "r²SCAN+rVV10 single point with band energies, 3 runs (15 atoms, bands at 24 k-points): from 10 s (49 k-points) to 12 s (25 k-points) on 16 vCPUs (AMD EPYC), summing to 33 s.", "Together these used 34 vCPU-minutes."]}}